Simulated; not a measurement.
{"formula": "PuIF", "space_group": "P4/nmm", "property": "band gap", "method": {"name": "HSE06, without phonons or spin–orbit coupling", "program": "dft", "known_error": "We have no test on such magnets, and in our tests on four magnetic dioxides of actinides HSE06 missed the measured gap by 0.3 eV on average."}, "notes": ["Whether the gap is direct is judged in the zone of the magnetic cell, which is twice as large as the crystal's primitive cell and folds its bands.", "HSE06 with spin–orbit coupling isn't set up here for magnets.", "Spin–orbit coupling, which is left out, splits a partly filled f shell, and may change this gap markedly.", "The remaining notes are on the crystal's structure and ground state.", "A partly filled 5f shell has several states in r²SCAN, and a calculation can end in one that is up to 0.1 eV per atom above the lowest, with another gap and another ranking of the magnetic orders. In our tests, r²SCAN's volumes for metals with moments on plutonium ran from 6% too small to 10% too large.", "The ground state's moments on plutonium are the spins alone, without the orbital moments that spin–orbit coupling brings. The real moments on plutonium, and their order, may be quite different, and in many such metals they vanish.", "DFT can miss strong correlation in the 5f bands of plutonium, so the real states at the Fermi level may be quite different.", "Without a U, r²SCAN+rVV10 can turn an insulating oxide or halide with moments into a metal.", "r²SCAN+rVV10 can give a metal moments that are too large, or that the real one lacks, and can choose the wrong order."], "caution": "The crystal's structure or ground state is in some doubt; see the notes after the results.", "values": {"band_gap_eV": 0.63, "gap_type": "direct", "least_direct_gap_eV": 0.63, "band_gap_with_spin_orbit_eV": null}, "structure": {"origin_choice": 2, "cell": {"a": 4.284, "c": 7.818}, "sites": [["Pu", "2c", 0.25, 0.25, 0.1796], ["I", "2c", 0.25, 0.25, 0.6521], ["F", "2a", 0.75, 0.25, 0]], "relaxed_in": "r²SCAN+rVV10", "starting_structure": "a calculated one from the Alexandria database"}, "ground_state": {"method": "r²SCAN+rVV10", "program": "dft", "energy_above_hull_meV_per_atom": 31, "band_gap_eV": 0.0, "band_gap_with_spin_orbit_eV": 0.0, "magnetic_order": "antiferromagnetic", "kind_of_order_is_decided_in_this_method": false}, "notes_on_the_results": {"notes": ["The structure was relaxed as a metal's, since r²SCAN+rVV10 leaves it no gap.", "The remaining notes are on the crystal's structure and ground state.", "The crystal's relaxation moved far from the starting structure.", "The crystal's strongest bonds, judged by their lengths, formed layers before its relaxation, and now form a three-dimensional network.", "The magnetic order is undecided, since the lowest states are too close to rank with confidence.", "Spin–orbit coupling takes the ground state's density of states at the Fermi level from 0.71 to 0.00 per eV per atom. So large a change may come from a sharp peak, and is then unreliable."]}, "run_times": {"this_property": ["HSE06 single point with band energies, 3 runs (12 atoms, 50 k-points, spin-polarised): from 4.0 min (bands at 3 k-points) to 8.9 min (bands at 8 k-points) on 16 vCPUs (Intel Xeon), summing to 20 min.", "PBEsol+U single point, 2 runs (12 atoms, 16 k-points, spin-polarised): 8 to 9 s each on 4 vCPUs (Intel Xeon).", "PBEsol+U search for the lowest filling of the orbitals (12 atoms, 16 k-points, spin-polarised, light settings): 9 s on 4 vCPUs (Intel Xeon).", "Together these used 5.4 vCPU-hours."]}}